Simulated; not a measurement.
{"formula": "RhPt3Cu", "space_group": "P2_1/m", "property": "Bader charges", "method": {"name": "r²SCAN, with Bader's analysis of the density", "program": "our DFT code", "known_error": "In our tests on over 100 crystals, our DFT code's and VASP's mean charges of an element differed by 0.01 e in the median, and by about 0.3 e at most, in perchlorates, where our DFT code's match a calculation with all the electrons."}, "notes": ["A Bader charge is not an oxidation state: in a salt it's usually smaller, and in an alloy it also counts how the atoms share the space.", "Our own script averages the atoms' charges, and gives any maximum of the density on a bond between two like atoms of a non-metal or metalloid to those atoms.", "Electrons between the atoms, as in an electride, count as an atom's unless the density has a maximum there.", "The values leave out spin–orbit coupling.", "The remaining notes are on the crystal's structure and ground state.", "The magnetic orders were compared without spin–orbit coupling, which is strong on Rh, and can change which is lowest.", "r²SCAN can give a metal moments that are too large, or that the real one lacks, and can choose the wrong order."], "caution": "The crystal's structure or ground state is in some doubt; see the notes after the results.", "values": {"mean_charges_e": {"Rh": 0.18, "Pt": -0.2, "Cu": 0.43}, "mean_basin_volumes_Å3": {"Rh": 13.7, "Pt": 16.1, "Cu": 10.1}}, "structure": {"cell": {"a": 4.691, "b": 4.526, "c": 7.172, "beta": 108.89}, "sites": [["Rh", "2e", 0.131, 0.25, 0.1026], ["Pt", "2e", 0.3311, 0.25, 0.4919], ["Pt", "2e", 0.5399, 0.25, 0.9035], ["Pt", "2e", 0.9412, 0.25, 0.7019], ["Cu", "2e", 0.7327, 0.25, 0.301]], "relaxed_in": "r²SCAN", "starting_structure": "a calculated one from the Alexandria database"}, "ground_state": {"method": "r²SCAN", "program": "our DFT code", "energy_above_hull_meV_per_atom": 89, "magnetic_order": "ferromagnetic", "kind_of_order_is_decided_in_this_method": false}, "notes_on_the_results": {"notes": ["The remaining notes are on the crystal's structure and ground state.", "The magnetic order is undecided, since the lowest states are too close to rank with confidence."]}, "run_times": {"this_property": ["Our DFT code, r²SCAN single point with Bader charges (10 atoms, 648 k-points, spin-polarised): 1.9 min on 16 vCPUs (Intel Xeon)."]}}